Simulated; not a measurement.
{"formula": "C10H12CdN4O4", "space_group": "P-1", "property": "spin–orbit splittings at the band edges", "method": {"name": "r²SCAN with spin–orbit coupling", "program": "dft", "known_error": "In our tests on 11 semiconductors with no atom heavier than tellurium, r²SCAN's split-off energies were typically 5% under the measured ones (in Carrier and Wei, arXiv:cond-mat/0403409), while its gaps are usually too narrow, and its spin splittings have had only one test against measurement (Sakano et al., arXiv:1205.3005)."}, "notes": ["The bands, and so the gap, were made self-consistent with spin–orbit coupling, with no atom moved.", "The crystal has an inversion, which with time reversal keeps every level twofold, so no band's spins are split.", "Coordinates of k are in the reciprocal axes of the conventional cell.", "The remaining notes are on the crystal's structure and ground state.", "The gap in r²SCAN+rVV10 is typically 20 to 30% too narrow, by our tests."], "structure": {"cell": {"a": 5.011, "b": 6.731, "c": 10.36, "alpha": 74.21, "beta": 84.81, "gamma": 68.72}, "sites": [["Cd", "1a", 0, 0, 0], ["C", "2i", 0.0427, 0.0159, 0.4304], ["C", "2i", 0.0324, 0.0615, 0.669], ["C", "2i", 0.2157, 0.133, 0.3636], ["C", "2i", 0.3647, 0.319, 0.9058], ["C", "2i", 0.456, 0.4723, 0.7907], ["O", "2i", 0.133, 0.2934, 0.8931], ["O", "2i", 0.4786, 0.7725, 0.9891], ["N", "2i", 0.0842, 0.0047, 0.2141], ["N", "2i", 0.2334, 0.1225, 0.2355], ["H", "2i", 0.1632, 0.1607, 0.6626], ["H", "2i", 0.3289, 0.6403, 0.7959], ["H", "2i", 0.3246, 0.2211, 0.3983], ["H", "2i", 0.3483, 0.1813, 0.1542], ["H", "2i", 0.3183, 0.5534, 0.2013], ["H", "2i", 0.5922, 0.5469, 0.3049]], "relaxed_in": "r²SCAN+rVV10", "starting_structure": "a measured one from the Crystallography Open Database"}, "values": {"r²SCAN_gap_without_the_coupling_eV": 4.17, "r²SCAN_gap_with_the_coupling_eV": 4.17, "valence_top_at": "zone-boundary point k = (0, 0.5, 0)", "conduction_bottom_at": "Γ", "valence_spin_splitting_meV": 0, "valence_spin_splitting_coefficient_α_eV_Å": 0, "conduction_spin_splitting_meV": 0, "conduction_spin_splitting_coefficient_α_eV_Å": 0}, "ground_state": {"method": "r²SCAN+rVV10", "program": "dft", "energy_above_hull_meV_per_atom": 179, "magnetic_order": "none"}, "notes_on_the_results": {"notes": ["Without the coupling, neither edge is a threefold level that lies clear of the other bands, so no split-off energy is given.", "The remaining notes are on the crystal's structure and ground state.", "Its volume ends 7% smaller and its cell's b ends 7% shorter than in the measured structure from which it began. The calculation leaves out thermal and zero-point expansion."]}, "run_times": {"this_property": ["r²SCAN single point (31 atoms, 30 k-points): 12 s on 4 vCPUs (AMD EPYC).", "r²SCAN single point (31 atoms, 144 k-points): 13 s on 16 vCPUs (AMD EPYC).", "r²SCAN single point with band energies, 2 runs (31 atoms, 30 k-points): 7 s (bands at 29 k-points) and 16 s (bands at 129 k-points) on 16 vCPUs (AMD EPYC).", "r²SCAN+SOC single point with band energies (31 atoms, 30 k-points, with a search for the band edges over many further k-points): 19 s on 16 vCPUs (AMD EPYC).", "Together these used 15 vCPU-minutes."]}}